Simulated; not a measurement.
{"subject": "Diffusion of one Pt adatom on monolayer h-BN", "series": ["Adatoms on monolayer h-BN, in which the adatom changes", "Pt adatoms on free-standing monolayers, in which the monolayer changes"], "substrate": "The cell has B₂₅N₂₅ and one adatom, in 12.50 × 12.50 Å at 60°, and is 15.5 Å high. The sheet is free-standing, with no atom held, and its unstrained r²SCAN+rVV10 lattice constant is 2.499 Å. The clean slab was relaxed in each semilocal method, also from one random shake, which found nothing lower by over 0.02 eV.", "method": {"r²SCAN+rVV10": "Plane-wave PAW in the DFT code, with a cutoff of 570 eV (the middle of a smooth one), 2 × 2 k-points centred on Γ, Gaussian smearing of 0.01 eV extrapolated to zero, and a dipole correction. Spin is collinear, with a free moment. Each site and saddle is converged to 0.03 eV/Å on DFT's own forces, and each saddle's DFT curvature along its path is negative or nearly zero, unless a doubt says otherwise. Forces had an SCF tolerance of 1e-6 eV an atom, which is looser than the default. Each energy had the default, and the program's search for lower electronic states.", "rev-vdW-DF2": "Converged in the same way at its own lattice constant (+0.4%), with a cutoff of 510 eV. Its points began at r²SCAN+rVV10's, and it had no search of its own for other sites or paths.", "PBEsol": "Converged in the same way at its own lattice constant (+0.2%), with a cutoff of 510 eV. Its points began at r²SCAN+rVV10's, and it had no search of its own for other sites or paths.", "HSE06+D3(BJ)": "Single points on r²SCAN+rVV10's structures, at 510 eV, with the search for lower electronic states. D3 has its published weights, under which its coefficients can jump along a path, so the barriers are HSE06's without it. Only each route's highest saddle was repeated.", "search": "The learned potential PET-MAD-S v1.6.0, corrected to this case's 11 r²SCAN+rVV10 points, proposed the structures. From 6 unlike places it found 1 site and traced 1 path between sites. Exchange with the surface's atoms isn't covered. Every energy here is DFT's, but which sites a saddle joins, and the stability of each point in other directions, rest on that corrected potential.", "left_out": "The energies have no zero-point or thermal part, and no spin–orbit coupling. The cell is neutral, and the surface has no defects but those named."}, "known_errors": ["Against 87 measured barriers on flat faces, mostly of metals, r²SCAN+rVV10's median error is 26% (0.08 eV), more often too high than too low, which misses our mark of 20%. Between cases that share an adatom or a substrate and differ by over 0.1 eV, it has the right order in 169 of 186 pairs, with a mean error of 47% of the mean difference. The measurements have errors too, and those of different laboratories sometimes differ severalfold. Only 9 of them aren't on metals (Ge(001), Si(001), TiO2(110), graphene), and there the median error is 31% (0.09 eV), or 26% in PBEsol.", "Against 26 measured adsorption energies of metal atoms, nearly all on metals, r²SCAN+rVV10's median error is 26% (0.53 eV; always guessing the measured median gives 15%), and it binds too strongly in 21. That misses our mark of 10%.", "A harder search from other starts, begun on another potential, was made for 10 random cases of this sort. It changed 1 of 8 barriers by over 0.03 eV (+0.03 eV), and 1 more had a value in only one of the searches. Rearranged structures are only met by chance, and it met one over 0.1 eV below the usual search's lowest in none of those cases. In one its lowest site was 0.4 eV (15%) higher.", "In 5 random cases on sheets, a wider cell changed barriers by a mean of 0.01 eV (2% of their mean size) and at most 0.02 eV, and adsorption energies by a mean of 0.03 eV (1% of their mean size) and at most 0.08 eV. In 1 case the larger cell gave no barrier."], "meanings": "An adsorption energy is from the clean slab and the free atom, and is negative where the atom binds. A barrier for hopping is the highest saddle on the lowest route that was found from the adatom's lowest site to a copy of it, less that site's energy. A structure counts as rearranged, and not as a site, if an atom of the slab has left its place, or if the adatom lies over 2 Å below where it would touch the slab from above (by covalent radii).", "energies_eV": {"barrier for hopping, in the easiest direction": {"r²SCAN+rVV10": 0.659, "rev-vdW-DF2": 0.725, "PBEsol": 0.787, "HSE06": 0.693}, "adsorption energy": {"r²SCAN+rVV10": -1.706, "rev-vdW-DF2": -1.806, "PBEsol": -2.096, "HSE06+D3(BJ)": -1.492}}, "agreement_between_methods": ["The barrier for hopping spans 0.128 eV among these 4 methods, or 18% of their mean size.", "The adsorption energy spans 0.604 eV among these 4 methods, or 34% of their mean size.", "They agree on the sign of each energy that more than one of them gives."], "rates_per_second": {"about": "At 25, 100, 250 and 400 °C, for crossing one copy of that saddle from the site that its barrier counts from, by transition-state theory with no tunnelling or recrossing. Every method takes r²SCAN+rVV10's prefactors, which treat the adatom alone, on a held slab, as a quantum harmonic oscillator. The prefactors haven't been checked against measurements, and an error of 0.1 eV in a barrier changes a rate 49-fold at 25 °C and 5.6-fold at 400 °C.", "hopping, in the easiest direction": {"prefactor": "1.7e12, 1.7e12, 1.7e12, 1.7e12 (from vibrations of 1.2, 1.2 and 4.9 THz at the site, and 1.3 and 3.4 THz across the saddle)", "r²SCAN+rVV10": "1.2e1, 2.1e3, 7.5e5, 2.0e7", "rev-vdW-DF2": "9.4e-1, 2.7e2, 1.7e5, 6.3e6", "PBEsol": "8.4e-2, 4.0e1, 4.4e4, 2.1e6", "HSE06": "3.3e0, 7.4e2, 3.5e5, 1.1e7", "fastest_over_slowest": "1.5e2, 54, 17, 9.1"}}, "routes_in_r²SCAN+rVV10": {"barrier for hopping, in the easiest direction": "Routes of this height span the whole plane. On the corrected potential one of them has 1 move, of 2.5 Å, and advances by (1.2, 2.2) Å."}, "sites_and_saddles_in_r²SCAN+rVV10": {"lowest site": {"place": "the site above N", "nearest_neighbours_A": "1 N at 2.00, 2 B at 2.47, 1 B at 2.48", "height_over_the_clean_slab's_outermost_atom_A": 2.14, "most_displaced_atom_of_the_slab": "B, by 0.17 Å", "adatom's_Bader_charge_e": -0.1, "adatom's_Hirshfeld_moment_muB": 0.0, "highest_filled_and_lowest_empty_level_at_the_sampled_k_points_from_the_vacuum_eV": {"r²SCAN+rVV10": [-5.32, -3.24], "HSE06+D3(BJ)": [-5.67, -2.78]}, "atoms_around_the_adatom_A": "Pt 0.00 0.00 0.00; N 0.00 0.00 -2.00; B -1.28 -0.74 -1.98; B 1.28 -0.74 -1.98; B 0.00 1.48 -1.98; N -1.25 -2.17 -2.10; N 1.26 -2.17 -2.10; N -2.51 0.01 -2.10; N 2.51 0.01 -2.10; N -1.26 2.18 -2.10; N 1.26 2.18 -2.10; B 0.00 -2.89 -2.12; B -2.50 1.45 -2.12; B 2.51 1.45 -2.12"}, "saddle of the hop": {"energy_over_the_lowest_site_eV": 0.659, "place": "0.7 Å from a hexagon's centre", "nearest_neighbours_A": "1 B at 2.16, 2 N at 2.42", "height_over_the_clean_slab's_outermost_atom_A": 2.16, "most_displaced_atom_of_the_slab": "B, by 0.14 Å", "adatom's_Bader_charge_e": -0.1, "adatom's_Hirshfeld_moment_muB": 0.0, "highest_filled_and_lowest_empty_level_at_the_sampled_k_points_from_the_vacuum_eV": {"r²SCAN+rVV10": [-5.16, -3.64], "HSE06+D3(BJ)": [-5.37, -3.11]}, "adatom's_rough_share_of_the_motion_along_the_path": 0.63, "atoms_around_the_adatom_A": "Pt 0.00 0.00 0.00; B -0.66 0.38 -2.03; N -0.63 -1.09 -2.07; N 0.63 1.09 -2.07; B 0.64 -1.81 -2.14; B 1.89 0.36 -2.14; N -1.90 1.10 -2.21; N 1.88 -1.08 -2.24; B -1.89 -1.81 -2.09; B 0.62 2.55 -2.08; B -3.14 0.37 -2.19; B -1.89 2.54 -2.19; N -3.13 -1.07 -2.14; N -0.63 3.25 -2.14; N 0.62 -3.24 -2.15; N 3.12 1.09 -2.15"}}, "clean_surface": {"band_edges_on_a_Γ_centred_3x3_mesh_from_the_vacuum_eV": {"r²SCAN+rVV10": [-6.04, -0.84], "HSE06+D3(BJ)": [-6.57, -0.9]}, "the_same_at_the_k_points_of_the_adatom's_runs,_which_can_miss_the_edges": {"r²SCAN+rVV10": [-6.23, -0.84], "HSE06+D3(BJ)": [-6.77, -0.9]}}, "free_atom": {"moment_muB": {"r²SCAN+rVV10": 2.0, "rev-vdW-DF2": 2.0, "PBEsol": 2.0, "HSE06+D3(BJ)": 2.0}, "has_fractional_occupations_in": ["rev-vdW-DF2", "PBEsol"]}, "run_times": ["r²SCAN+rVV10 scan of a sheet's lattice constant in the DFT code (2 atoms): 7 s on 8 vCPUs (AMD EPYC).", "r²SCAN+rVV10 relaxation of a clean slab (50 atoms): 38 s on 16 vCPUs (AMD EPYC).", "search for sites and paths on the learned potential PET-MAD-S v1.6.0 (51 atoms): 53 s on 8 vCPUs (AMD EPYC).", "r²SCAN+rVV10 single points that steer the search in the DFT code, 3 runs (51 atoms): 80 to 104 s each on 16 vCPUs (AMD EPYC, Intel Xeon, Intel Xeon Platinum 8488C).", "search for sites and paths on the learned potential PET-MAD-S v1.6.0, corrected to the DFT points so far, 2 runs (51 atoms): 101 to 160 s each on 8 vCPUs (AMD EPYC, Intel Xeon).", "r²SCAN+rVV10 points that settle a minimum, and its search for lower states, in the DFT code (51 atoms): 128 s on 16 vCPUs (AMD EPYC).", "r²SCAN+rVV10 points that settle a saddle, and its search for lower states, in the DFT code (51 atoms): 872 s on 16 vCPUs (Intel Xeon).", "r²SCAN+rVV10 single point of a clean slab, with the search for lower states, in the DFT code (50 atoms): 29 s on 16 vCPUs (AMD EPYC).", "r²SCAN+rVV10 states of a free atom in the DFT code (1 atoms): 323 s on 8 vCPUs (AMD EPYC).", "r²SCAN+rVV10 single point of a clean slab, for its band edges, in the DFT code (50 atoms): 6 s on one H200.", "r²SCAN+rVV10 single points for the adatom's vibrations in the DFT code, 2 runs (51 atoms): 45 to 166 s each on 16 vCPUs (AMD EPYC, AMD EPYC 9755).", "rev-vdW-DF2 scan of a sheet's lattice constant in the DFT code (2 atoms): 8 s on 8 vCPUs (AMD EPYC).", "rev-vdW-DF2 relaxation of a clean slab, 2 runs (50 atoms): 7 to 60 s each on 16 vCPUs (AMD EPYC).", "rev-vdW-DF2 single point of a clean slab, with the search for lower states, in the DFT code (50 atoms): 23 s on 16 vCPUs (AMD EPYC).", "rev-vdW-DF2 states of a free atom in the DFT code (1 atoms): 52 s on 8 vCPUs (AMD EPYC).", "rev-vdW-DF2 points that settle a minimum, and its search for lower states, in the DFT code (51 atoms): 435 s on 16 vCPUs (Intel Xeon).", "rev-vdW-DF2 points that settle a saddle, and its search for lower states, in the DFT code (51 atoms): 118 s on 16 vCPUs (AMD EPYC).", "PBEsol scan of a sheet's lattice constant in the DFT code (2 atoms): 7 s on 8 vCPUs (AMD EPYC).", "PBEsol relaxation of a clean slab, 2 runs (50 atoms): 7 to 28 s each on 16 vCPUs (AMD EPYC).", "PBEsol single point of a clean slab, with the search for lower states, in the DFT code (50 atoms): 20 s on 16 vCPUs (AMD EPYC).", "PBEsol states of a free atom in the DFT code (1 atoms): 22 s on 8 vCPUs (AMD EPYC).", "PBEsol points that settle a minimum, and its search for lower states, in the DFT code (51 atoms): 77 s on 16 vCPUs (AMD EPYC).", "PBEsol points that settle a saddle, and its search for lower states, in the DFT code (51 atoms): 205 s on 16 vCPUs (Intel Xeon).", "HSE06+D3(BJ) single point of a clean slab, with the search for lower states, in the DFT code (50 atoms): 27 s on one H200.", "HSE06+D3(BJ) states of a free atom in the DFT code (1 atoms): 70 s on 8 vCPUs (AMD EPYC).", "HSE06+D3(BJ) single point of a clean slab, for its band edges, in the DFT code (50 atoms): 14 s on one H200.", "HSE06+D3(BJ) single points, with the search for lower states, in the DFT code (51 atoms): 963 s on 32 vCPUs (AMD EPYC 9755)."]}